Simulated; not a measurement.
{"formula": "Sc4Pt2Ag", "space_group": "R-3m", "property": "optical response and colour of a metal", "method": {"name": "r²SCAN", "program": "dft", "known_error": "In our tests on 21 metals, its reflectance near 633 nm missed the measured one by 4 percentage points in the median, but by 19 to 28 in copper, TiN and AuAl₂, and in an earlier test by 38 in VN."}, "notes": ["The spectrum is that of independent particles, without local fields or spin–orbit coupling. The free electrons' damping isn't calculated, but taken as 0.1 eV. The transitions between bands are smeared by 0.1 eV, and their lifetimes, which would smooth peaks and dips, are left out.", "A reflectance is a flat surface's at normal incidence, and the colour is that of its mirror reflection in daylight. They and ε are means over polarisations. The film is free-standing and has that mean ε, and the sunlight is AM1.5G. The sphere is far smaller than the wavelength, and a value for a range is a mean over photon energy. The dip is the lowest clear local minimum from 390 to 750 nm, and its place is only rough.", "The lowest plasmon is taken as the first energy at which ε₁ rises through zero with an ε₂ under 2, or under 5 if that zero is sharp. The strongest peak of energy loss can lie far higher. Over 8 eV ε₁ often grazes zero, so the plasmon can be many eV wide, and another zero could have counted. Its energy hasn't been tested against measurement."], "structure": {"cell": {"a": 4.655, "c": 22.411}, "sites": [["Sc", "6c", 0, 0, 0.1292], ["Sc", "6c", 0, 0, 0.3806], ["Pt", "6c", 0, 0, 0.2514], ["Ag", "3a", 0, 0, 0]], "relaxed_in": "r²SCAN", "starting_structure": "a calculated one from the Alexandria database"}, "values": {"unscreened_plasma_energy_of_free_electrons_eV": 3.27, "polarisation_of_plasmon_and_onset": "none, as they are those of the mean ε", "lowest_plasmon_eV": 11.86, "interband_onset_eV": null, "reflectance_percent": {"450 nm": 34, "550 nm": 36, "633 nm": 50, "650 nm": 52}, "permittivity_at_633_nm": {"ε1": -3.3, "ε2": 9.1}, "dip_in_reflectance": {"wavelength_nm": 400, "reflectance_percent": 30}, "interband_ε2": {"0.5 eV": 60, "0.75 eV": 36, "1 eV": 29, "1.25 eV": 25, "1.5 eV": 17, "2 eV": 8.5, "3 eV": 7.1, "5 eV": 7.7}, "plasmonic_quality_−ε1/ε2_at_633_nm": 0.37, "colour_CIELAB": {"L*": 68, "a*": 10, "b*": 7, "C*": 12}, "sunlight_absorbed_by_an_opaque_piece_percent": 47, "daylight_through_a_10_nm_film_percent": 49, "width_of_hyperbolic_range_eV": 0.0, "absorption_of_a_small_sphere_in_water_um2_per_um3": {"400 to 700 nm": 23, "700 to 1350 nm": 7.2}, "mean_interband_ε2_from_800_to_2500_nm": 31}, "ground_state": {"method": "r²SCAN", "program": "dft", "energy_above_hull_meV_per_atom": 44, "magnetic_order": "none"}, "notes_on_the_results": {"notes": ["The free electrons' plasma energy is 3.27 eV (3.3 across c and 3.2 along c). The mean ε₁ first rises through zero at 2.22 eV, but with an ε₂ of 7.3 that is too damped to count as a plasmon. The lowest zero that is sharp, or has little loss, is the plasmon at 11.86 eV.", "Up to 8 eV, the mean ε₂ of the transitions between bands has local peaks of 9.5 at 4.3 eV and 11 at 6.2 eV. It is already over 1 at 0.3 eV, the lowest energy that is looked at, so no onset is given. A clear window, in which it stays under 1 just above the plasmon, is looked for only where the plasmon lies under 5 eV.", "Between 0.5 and 5 eV, a small sphere of it in water absorbs with its most prominent peak at 2.14 eV, where its cross-section for each volume is 27 μm² per μm³ and ε is −1.9 + 7.5i for the polarisation that absorbs most. By 5 eV that cross-section has risen further, to 50. The sphere's plasmon needs ε₁ near −3.5 and a small ε₂.", "From 2.18 eV to 2.29 eV, ε₁ is negative for one polarisation and positive for another, and that is the widest of several such stretches. But to count as hyperbolic it has to be larger in size than ε₂ in both, and no such range is 0.05 eV wide. Within that stretch it comes nearest at 2.24 eV, where ε is 0.79 + 7.4i across c and −0.71 + 6.9i along c."]}, "run_times": {"this_property": ["r²SCAN single point with independent-particle optics (7 atoms, 500 k-points, 122 bands, k·p interpolation between the k-points): 76 s on 4 vCPUs (AMD EPYC)."]}}